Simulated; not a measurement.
{"formula": "Ba(PF6)Cl", "space_group": "R3m", "property": "orbital make-up of the electronic states", "method": {"name": "r²SCAN, with Löwdin's projections of the states", "program": "our DFT code", "known_error": "In our tests on 61 crystals, our DFT code and VASP agreed within 0.05 eV on a centre and 1 point on a share nine times in ten, but another choice of orbitals often changes a share by 10 to 60% of itself, and typically moves a centre by 0.1 eV, or by 0.3 for an early metal's d and 0.7 for a metal's p."}, "notes": ["Our DFT code projects the states on free atoms' orbitals, made orthogonal by Löwdin's method, and our own script averages over energy, so counts and shares are approximate.", "A shell's centre is the mean energy of the middle 80% of its filled states, over all its element's atoms, and its marks are the means around their 10% and 90% points. Its count includes its share of the bonds, so a formally empty shell has one too.", "What a shell has below the lowest energy that is counted, as in the 2s bands of N, O and F, is left out, so its count can be short.", "Energies are from the valence-band top, and states are counted down to −12 eV, or −17 for Ba 5p. A shell may have gaps between its marks, so its centre is a mean and needn't be a level. Weight in a distant band can pull a mark far out, and the centre too.", "The shares of the highest filled and the lowest empty state are means over any states that are degenerate with them. Those within 0.3 eV can differ, since a flatter band nearby can outweigh that state.", "The rest of the states lies in shells that aren't named, such as most elements' outer s, or in no orbital, as between the atoms. At the lowest empty state it is so large that the named shells are a poor description. Most metals' empty p shells aren't projected on, so their neighbours' counts and shares take in part of that weight.", "The empty d shell of Ba is projected on for the shares, and not for the counts.", "The d shell of Ba is wide enough to take in part of the neighbours' states, so its weight in the filled states can be too high.", "These states are calculated without spin–orbit coupling, which would split Ba 5p.", "The remaining notes are on the crystal's structure and ground state.", "The gap of a halide in r²SCAN is typically 25 to 35% too narrow, by our tests."], "values": {"filled_shells": {"Ba 5p": {"electrons_per_atom": 6.0, "centre_eV": -10.42, "lower_mark_eV": -11.0, "upper_mark_eV": -9.3}, "P 3p": {"electrons_per_atom": 0.8, "centre_eV": -7.42, "lower_mark_eV": -7.5, "upper_mark_eV": -7.1}, "Cl 3p": {"electrons_per_atom": 5.8, "centre_eV": -0.4, "lower_mark_eV": -0.7, "upper_mark_eV": 0.0}, "F 2p": {"electrons_per_atom": 5.6, "centre_eV": -4.32, "lower_mark_eV": -7.7, "upper_mark_eV": -2.3}}, "shares_within_0.3_eV_of_the_valence_band_top_percent": {"Cl 3p": 94, "Ba 5d": 3, "F 2p": 2, "the rest": 1}, "shares_within_0.3_eV_of_the_conduction_band_bottom_percent": {"Ba 5d": 75, "F 2p": 2, "Cl 3p": 1, "the rest": 22}, "shares_of_the_highest_filled_state_percent": {"Cl 3p": 98, "F 2p": 1, "the rest": 1}, "shares_of_the_lowest_empty_state_percent": {"Ba 5d": 12, "F 2p": 3, "the rest": 85}}, "structure": {"cell": {"a": 5.358, "c": 19.554}, "sites": [["Ba", "3a", 0, 0, 0], ["P", "3a", 0, 0, 0.1788], ["Cl", "3a", 0, 0, 0.676], ["F", "9b", 0.1415, 0.8585, 0.131], ["F", "9b", 0.1914, 0.8086, 0.8937]], "relaxed_in": "r²SCAN", "starting_structure": "a calculated one from the Alexandria database"}, "ground_state": {"method": "r²SCAN", "program": "our DFT code", "energy_above_hull_meV_per_atom": 5, "magnetic_order": "none"}, "notes_on_the_results": {"notes": ["The highest energy at which Ba 5p holds most of the states is −9.86 eV, with no empty range between that and the next filled states.", "The remaining notes are on the crystal's structure and ground state.", "The crystal's relaxation began in space group P1 with 9 atoms in the primitive cell, and ended within 0.03 Å of the higher symmetry of space group R3m."]}, "run_times": {"this_property": ["Our DFT code, r²SCAN single point with density of states, 2 runs (9 atoms, 144 k-points, 1,404-point k-mesh for the density of states): 66 to 68 s each on 16 vCPUs (Intel Xeon).", "Of these, the runs added for the analysis of the shells (methods run: r²SCAN) used 18 vCPU-minutes.", "Of these, the runs added for the analysis of the band edges (methods run: r²SCAN) used 18 vCPU-minutes.", "A calculation may also rest on runs that weren't added for it."]}}